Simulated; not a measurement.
{"formula": "LaV3O9", "space_group": "P2_1/m", "property": "barrier to an ion's migration", "of": {"ion": "La", "charge": 3, "mechanism": "vacancy", "path": "the easiest"}, "method": {"name": "HSE06 in a supercell, on paths from nudged elastic bands in the learned potential PET-MAD", "program": "The DFT code, with UPET 0.3.1 and ASE 3.30 for the paths", "known_error": "In our tests on 21 barriers of charged defects in insulators, nearly all of them vacancies, HSE06 missed the measured one by 0.16 eV on average and was too low in 17, where r²SCAN missed by 0.13 eV; none of those had a charge of over 2, for which supercells err more."}, "notes": ["The barrier is the least energy, above the lowest form of one isolated vacancy, at which the hops that were found join into an endless path. The energy to make the vacancy, its binding to other defects, and zero-point motion are left out.", "The supercell has 78 atoms and repeats every 9.5 Å, with the crystal's lattice held. The vacancy is made by removing La³⁺, against a uniform background charge, so no polaron goes with it. A real vacancy may take a lower charge than that. The lattice is r²SCAN's, and HSE06's own could give another barrier. The potential has no notion of charge, so its own energies may be those of another charge.", "The potential's own figures and the size corrections come from structures that the learned potential PET-MAD relaxed and DFT didn't. The potential was trained on r²SCAN, and has no notion of charge.", "Each energy has its own size correction, for the strain between the defect and its periodic copies, which the potential finds in a cell of 312 atoms. By a sum over point charges, the charge's interaction with its copies makes the barrier too high by about 5.4 eV divided by the static permittivity, which wasn't calculated.", "HSE06 samples the supercell's whole zone with one special k-point.", "The search follows a limited number of forms and hops, and can miss a lower path.", "Fixed settings of the search for hops, unless a run says otherwise: BFGS relaxes the defect's forms to 0.015 eV/Å or for 150 steps, whichever comes first. Each hop is first relaxed halfway along, in up to 5 of the roomiest ways past the atoms in between. Only hops that may bear on a barrier, and a few more, get a band, by one of those ways. Another way gets one only if its middle lies below that band's top, so a lower way can be missed. A band starts with 5 to 9 images between its ends, and has springs of 1 eV/Å² and the improved tangent. FIRE moves it to 0.3 eV/Å or for 25 steps, and then, with its top image climbing and looser limits for the others, to 0.04 eV/Å or for 80 steps. A band that passes a resting place is split there. A top image that hasn't settled is then moved on its own, by BFGS. A hop is given up if its ends relax to other places, if over 0.12 eV/Å is left on its top image, or if an atom jumps over 2.2 Å between images. In a larger cell BFGS relaxes each form and saddle to 0.01 eV/Å or for 110 steps, with a saddle kept from moving along its band. Any band still running 120 minutes into the search is stopped, and so is any relaxation at 180 minutes.", "Fixed settings of DFT's correction of a hop: it takes up to 10 quasi-Newton steps, which start from the potential's force constants and move no atom over 0.2 Å. They end once the next is predicted to change the energy by under 0.02 eV, or 0.06 after the last that is allowed, and that change is added. A saddle whose first forces reach 0.15 eV/Å (rms) is also tested by a step off it, if any step is left. HSE06 takes its own such steps after the semilocal functional's, from that one's geometry and force constants wherever it has settled the cell.", "The remaining notes are on the crystal's structure and ground state.", "In our tests on thirteen oxides of pentavalent V, the gap in r²SCAN was from 13% narrower than the measured one to 30% wider, and more often wider."], "values": {"barrier_eV": 2.33, "path_crosses_the_crystal": "along b", "hops_calculated_in_DFT": [{"between": "two La sites", "length_Å": 4.81, "saddle_above_the_lowest_form_eV": 2.33}], "neighbours_of_the_moving_ion": {"at_the_limiting_saddle": "5 O at 2.29 to 2.54 Å, 1 more O at 2.80 Å and 3 V at 3.07 to 3.37 Å", "nearest_other_atom_there": "O at 3.27 Å", "nearest_O_there_had_they_not_moved": "1.42 to 3.01 Å", "nearest_O_when_it_is_on_its_lattice_site": "8 at 2.46 to 2.66 Å"}, "size_correction_in_the_barrier_eV": -0.2, "by_the_learned_potential_alone": {"barrier_eV": 2.62, "energies_along_the_limiting_hop_without_size_correction_eV": [0.0, 0.32, 1.18, 2.41, 2.81, 2.81, 2.59, 2.07, 1.2, 0.3, 0.01], "limiting_hop_bows_by_Å": 0.8}}, "structure": {"cell": {"a": 4.974, "b": 9.489, "c": 7.44, "beta": 100.25}, "sites": [["La", "2e", 0.0784, 0.25, 0.0009], ["V", "2e", 0.7358, 0.25, 0.3487], ["V", "4f", 0.4441, 0.5725, 0.3011], ["O", "2e", 0.0654, 0.25, 0.3532], ["O", "2e", 0.6141, 0.25, 0.125], ["O", "2e", 0.7165, 0.25, 0.723], ["O", "4f", 0.2227, 0.0089, 0.1442], ["O", "4f", 0.2817, 0.1096, 0.7815], ["O", "4f", 0.3883, 0.5926, 0.5598]], "relaxed_in": "r²SCAN", "starting_structure": "a calculated one from the Materials Project"}, "ground_state": {"method": "r²SCAN", "program": "dft", "energy_above_hull_meV_per_atom": 14, "magnetic_order": "none"}, "notes_on_the_results": {"notes": ["For comparison, r²SCAN by the DFT code puts the limiting saddle 2.51 eV above the same form of the vacancy, with the same correction for the cell's size, where HSE06 has 2.33.", "On the vacancy as r²SCAN had relaxed it, HSE06 found forces of 0.68 eV/Å (rms), and took 1 step, which moved atoms by up to 0.06 Å. On the saddle as r²SCAN had relaxed it, HSE06 found forces of 0.68 eV/Å (rms), and took 2 steps, which moved atoms by up to 0.20 Å.", "Of 3 candidate hops, the potential has a finished band for each. With no correction for the cell's size, it has the limiting hop's top at 2.81 eV. The lowest hops that this calculation left to the potential are one of 6.33 Å, with its top at 4.05 eV; one of 4.97 Å along a, at 4.08 eV.", "In the supercell the potential has 2.81 eV for the saddle that limits its own easiest path, and on the same structures, with no atom moved, a second potential, PET-OMat, has 2.48 eV."]}, "run_times": {"this_property": ["HSE06 single point, 7 runs: from 20 s (26 atoms, 20 k-points) to 64 s (77 atoms, 1 k-point, charged cell) on 16 vCPUs (AMD EPYC), summing to 6.0 min.", "r²SCAN single point, 10 runs: from 15 s (26 atoms, 20 k-points) to 27 s (77 atoms, 1 k-point, charged cell) on 4 vCPUs, summing to 3.8 min.", "The learned potential PET-MAD, relaxations and nudged elastic bands for a vacancy's hops, then single points of the smaller cell in PET-OMat (77 atoms, at least 3 paths, minima and saddles relaxed again with 311 atoms): 13 min on 16 vCPUs (AMD EPYC).", "The learned potential PET-MAD, finite-difference Hessian to precondition DFT's steps, 2 runs (77 atoms): 75 s each on 4 vCPUs (AMD EPYC).", "Together these used 5.4 vCPU-hours."]}}